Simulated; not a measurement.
{"formula": "Ba3Zn4Sn4", "space_group": "Immm", "property": "electric field gradients and quadrupole couplings", "method": {"name": "r²SCAN", "program": "dft", "known_error": "In our tests on 74 crystals, 83 quadrupole couplings of various elements lay typically 10% from the measured ones, and within 25% four times in five, though small ones can be far off."}, "notes": ["The gradients are for atoms at rest. Vzz is the tensor's principal value of largest size. A coupling is the size of eQVzz/h, for the isotope's tabulated quadrupole moment Q (Stone, IAEA, INDC(NDS)-0833, 2021). A site's number counts its element's sites in the structure's order.", "Spin–orbit coupling is left out, which can move the gradients at and beside Sn. In our tests it moved some heavy elements' by next to nothing, and Bi's in Bi₂Se₃ by over half.", "At Ba1, Ba2, Sn1 and Sn2, a coarser mesh of k-points may change the gradient by up to a quarter, or by 0.04 × 10²¹ V/m² where it is small."], "caution": "Some of these results are doubtful; see the notes after them.", "values": {"sites": {"Ba1": {"Vzz_1e21_V_per_m2": 1.54, "asymmetry": 0.58, "isotope": "137Ba", "quadrupole_coupling_size_MHz": 8.79, "highest_NQR_line_MHz": 4.63}, "Ba2": {"Vzz_1e21_V_per_m2": -2.39, "asymmetry": 0.12, "isotope": "137Ba", "quadrupole_coupling_size_MHz": 13.6, "highest_NQR_line_MHz": 6.83}, "Zn1": {"Vzz_1e21_V_per_m2": 2.22, "asymmetry": 0.84, "Vzz_axis": "along b", "isotope": "67Zn", "quadrupole_coupling_size_MHz": 6.56, "highest_NQR_line_MHz": 1.78}, "Zn2": {"Vzz_1e21_V_per_m2": 7.25, "asymmetry": 0.07, "Vzz_axis": "along b", "isotope": "67Zn", "quadrupole_coupling_size_MHz": 21.4, "highest_NQR_line_MHz": 6.41}, "Sn1": {"Vzz_1e21_V_per_m2": 13.0, "asymmetry": 0.43}, "Sn2": {"Vzz_1e21_V_per_m2": 0.49, "asymmetry": 0.84}}}, "structure": {"cell": {"a": 4.724, "b": 4.947, "c": 27.159}, "sites": [["Ba", "2a", 0, 0, 0], ["Ba", "4j", 0.5, 0, 0.155], ["Zn", "4i", 0, 0, 0.2505], ["Zn", "4j", 0.5, 0, 0.4017], ["Sn", "4i", 0, 0, 0.4463], ["Sn", "4j", 0.5, 0, 0.3027]], "relaxed_in": "r²SCAN", "starting_structure": "a calculated one from the Alexandria database"}, "ground_state": {"method": "r²SCAN", "program": "dft", "energy_above_hull_meV_per_atom": 12, "magnetic_order": "none"}, "notes_on_the_results": {"notes": ["Where the asymmetry is near 1, Vzz's sign and axis say little."]}, "run_times": {"this_property": ["r²SCAN single point with electric field gradients (11 atoms, 675 k-points): 19 s on 16 vCPUs (AMD EPYC).", "r²SCAN single point with electric field gradients (11 atoms, 288 k-points): 43 s on 4 vCPUs (AMD EPYC).", "Together these used 7.9 vCPU-minutes."]}}